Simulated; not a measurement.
{"property": "core-level binding energies and their shifts (XPS)", "surface": "bare Co(0001)", "species": "Si2Cl6 (hexachlorodisilane), after a reaction on the surface. It is split into Cl3Si2 (bonded to the surface's Co) and 3 × Cl (bonded to the surface's Co). Within the adsorbate 3 Si–Cl bonds opened.", "structure_from": "r²SCAN+rVV10 in our DFT code relaxed it, after a search with a learned potential. That search was for the whole adsorbate and met this product on the way, so other products may lie lower, and the barrier to it wasn't calculated. In that functional it lies at -4.28 eV from the clean slab and the free adsorbate.", "series": ["Core levels of the products of the adsorption of Si2Cl6 on the close-packed faces of bare metals, changing the metal", "Core levels of the products of the adsorption of Si2Cl6 on the metals, nitrides and oxides that meet in selective deposition, changing the surface"], "slab": "The slab was cut from the bulk crystal, with 4 atomic layers. The lowest 2 are held at the bulk's places. Here its cell has 64 Co, 2 Si and 6 Cl in all, on 0.84 nm², which makes 1.19 of the added species per nm².", "definition": "A binding energy is the energy that takes one electron out of that atom's core shell, with the other electrons relaxed and the nuclei held, as in the main line of an X-ray photoelectron spectrum (XPS). It counts from the Fermi level. For a shift from a gas, the clean face's work function is added. A shift is this line less the other, so that a positive one is a higher binding energy. Its initial-state part is the change in the depth of the shell's Kohn–Sham level without a hole, and its final-state part is the rest, which is negative where the hole is better screened. Satellites, multiplets and vibrations are left out.", "method": "Plane-wave PAW DFT in VASP 6.6.1, in r²SCAN, RPBE and PBEsol, all on that one structure, with a cutoff of 450 eV, real-space projectors, Gaussian smearing of 0.15 eV, a shifted 3×3 mesh, and the Coulomb kernel cut off across the vacuum. The PAW files are Co, Si_GW and Cl_GW. Each energy is the difference of two self-consistent total energies, with and without the hole (ΔSCF). The hole is spherical and has no spin, and the rest of the core is frozen. The runs are spin-polarised, with a free moment. The electron goes to the Fermi level. Our own classical correction, for a charge and its mirror image with the calculated dipole, takes out the repulsion of the hole's periodic images. Charges are Bader's, from critic2, and count the hole's own. They're only a rough guide to a shift, since a hole makes its atom's basin swell, and the border between two atoms of one element moves easily. So a species' gain of Bader electrons overstates what the hole draws from the slab, most of all where its atom is bonded to the surface. A bond here is a distance within about 0.4 Å of the sum of two covalent radii.", "scale": "The calculation gives only differences, so each functional is made to match one measured line of each element, which no shift depends on: Si 2p3/2 at 107.1 eV in SiH4 gas (our estimate from the 107.3 eV that Ozaki et al., 2016 give for Si 2p, which we take for the doublet's centre); Cl 2p3/2 at 207.39 eV in HCl gas (as given by Beach, 1985); Co 2p3/2 at 778.06 eV from the Fermi level in CoTe₂ (as given by Shelke et al., 2025).", "known_errors": "Our lab check was on faces of metals, clean and with atoms or small molecules. r²SCAN missed 19 measured shifts of the substrate's own top atoms by 0.07 eV on average, or 20% of their mean size (RPBE by 0.06 eV and PBEsol by 0.06 eV), and by 0.1 at most, and had the right sign in 15 of the 15 of 0.2 eV or more. It missed 34 binding energies by 0.20 eV on average, or 0.05% (RPBE by 0.26 eV and PBEsol by 0.27 eV), and by 0.7 at most. In a change of those from one species or surface to another it missed by 0.29 eV, or 23% of the changes' mean size. That met our own marks. It had no case like this one, with such a species on this sort of substrate, so these values' errors may be larger. The scale of Co is set in a metallic crystal, and carries over to other materials less well. On such scales r²SCAN's binding energies of gases were off from measurements by -0.1 to +0.1 eV for Sn, -1.2 to -0.3 eV for Ti, -1.1 to -0.3 eV for Cr, +0.3 to +0.4 eV for Fe and +0.2 to +0.9 eV for Co (at most 0.3%), and no other element was tested. A distance between such a line and another element's has that error too, and shifts between like compounds should be surer. On the molecules by which we chose the PAW files, r²SCAN's shifts differed on average from those of all-electron PySCF, whose whole core relaxes, by 0.18 eV for Si (7%; 6 molecules; 0.11 eV in the final-state part alone), 0.09 eV for Cl (3%; 7 molecules; 0.03 eV in the final-state part alone) and 0.04 eV for Co (5%; 2 molecules; 0.17 eV in the final-state part alone). In tests on Al, Cu or Ru, a line moved by 0.02 eV on average and 0.07 at most with the holes twice as far apart, at the same coverage (6 holes, in PBEsol); by 0.01 eV on average and 0.02 at most with a finer k-mesh (6 holes, in PBEsol); by 0.04 eV on average and 0.14 at most with a cutoff of 600 eV and exact projectors (6 holes, in r²SCAN). At the top of a tall species the holes' distance moved one by 0.11 eV. No thicker slab of a metal was tested. No shift of a surface species from a free molecule was checked against measurements, and such a one also has the error of the face's vacuum level. The lines are for this coverage, and include the field of the species in the other cells. In three PBEsol tests outside metals, a quarter of the coverage moved a line by 0.14 to 0.37 eV, or 14 to 27% of the species' change to the vacuum level. A line also depends on its structure: bonds 0.02 Å shorter moved one molecule's Hf 4f by 0.22 eV.", "substrate": {"about": "Its own lines are of a hole in a supercell of 36 atoms of the bulk crystal, at the slab's calculated lattice. The scales' crystals have lattices of their own, so even a pure metal's line can differ a little from the one that sets its scale.", "binding_energy_eV": {"Co 2p3/2": {"r²SCAN": 778.42, "RPBE": 778.29, "PBEsol": 778.35}}, "clean_face's_work_function_eV": {"r²SCAN": 5.01, "RPBE": 4.78, "PBEsol": 5.1}, "work_function_with_the_species_in_r²SCAN_eV": 5.08}, "lines": [{"line": "Si 2p3/2", "atom": "Si1", "which_is": "Si in ClSi, bonded to Cl, and to 3 Co of the surface", "atoms_like_it_with_itself": 1, "bond_lengths_ang": {"Cl": [2.04], "surface Co": [2.15, 2.23, 2.37]}, "height_over_the_clean_face's_outermost_heavy_atom_ang": 1.7, "binding_energy_eV": {"r²SCAN": 99.87, "RPBE": 99.97, "PBEsol": 100.08}, "shifts": [{"from": "free Si2Cl6's Si bonded to 3 Cl and Si", "eV": {"r²SCAN": -4.3, "RPBE": -4.2, "PBEsol": -3.87}, "initial-state_part_in_r²SCAN_eV": -1.11, "final-state_part_in_r²SCAN_eV": -3.19}], "in_r²SCAN": {"bader_charge_without_and_with_the_hole_e": [1.06, 0.19], "species'_gain_of_bader_electrons_with_the_hole": 1.51, "correction_for_the_hole's_images_already_included_eV": 0.0}}, {"line": "Cl 2p3/2", "atom": "Cl2", "which_is": "Cl, bonded to 3 Co of the surface", "atoms_like_it_with_itself": 3, "bond_lengths_ang": {"surface Co": [2.26, 2.37, 2.5]}, "height_over_the_clean_face's_outermost_heavy_atom_ang": 2.0, "binding_energy_eV": {"r²SCAN": 198.48, "RPBE": 198.52, "PBEsol": 198.58}, "shifts": [{"from": "free Si2Cl6's Cl bonded to Si", "eV": {"r²SCAN": -2.97, "RPBE": -3.03, "PBEsol": -2.74}, "initial-state_part_in_r²SCAN_eV": 0.13, "final-state_part_in_r²SCAN_eV": -3.1}], "in_r²SCAN": {"bader_charge_without_and_with_the_hole_e": [-0.53, -0.04], "species'_gain_of_bader_electrons_with_the_hole": 0.68, "range_of_the_like_atoms'_initial-state_shifts_from_this_one_eV": [-0.06, 0.21], "correction_for_the_hole's_images_already_included_eV": 0.0}}, {"line": "Si 2p3/2", "atom": "Si3", "which_is": "Si in Cl2Si, bonded to 2 Cl, and to 3 Co of the surface", "atoms_like_it_with_itself": 1, "bond_lengths_ang": {"Cl": [2.06, 2.14], "surface Co": [2.21, 2.31, 2.7]}, "height_over_the_clean_face's_outermost_heavy_atom_ang": 2.0, "binding_energy_eV": {"r²SCAN": 100.62, "RPBE": 100.66, "PBEsol": 100.73}, "shifts": [{"from": "free Si2Cl6's Si bonded to 3 Cl and Si", "eV": {"r²SCAN": -3.55, "RPBE": -3.51, "PBEsol": -3.22}, "initial-state_part_in_r²SCAN_eV": -0.64, "final-state_part_in_r²SCAN_eV": -2.91}], "in_r²SCAN": {"bader_charge_without_and_with_the_hole_e": [1.44, 0.63], "species'_gain_of_bader_electrons_with_the_hole": 1.27, "correction_for_the_hole's_images_already_included_eV": 0.0}}, {"line": "Cl 2p3/2", "atom": "Cl4", "which_is": "Cl in Cl2Si, bonded to Si, and to Co of the surface", "atoms_like_it_with_itself": 1, "bond_lengths_ang": {"Si": [2.14], "surface Co": [2.58]}, "height_over_the_clean_face's_outermost_heavy_atom_ang": 2.6, "binding_energy_eV": {"r²SCAN": 198.91, "RPBE": 198.92, "PBEsol": 198.93}, "shifts": [{"from": "free Si2Cl6's Cl bonded to Si", "eV": {"r²SCAN": -2.53, "RPBE": -2.63, "PBEsol": -2.39}, "initial-state_part_in_r²SCAN_eV": 0.1, "final-state_part_in_r²SCAN_eV": -2.63}], "in_r²SCAN": {"bader_charge_without_and_with_the_hole_e": [-0.71, -0.08], "species'_gain_of_bader_electrons_with_the_hole": 0.78, "correction_for_the_hole's_images_already_included_eV": -0.02}}, {"line": "Cl 2p3/2", "atom": "Cl5", "which_is": "Cl in ClSi, bonded to Si", "atoms_like_it_with_itself": 1, "bond_lengths_ang": {"Si": [2.04]}, "height_over_the_clean_face's_outermost_heavy_atom_ang": 3.7, "binding_energy_eV": {"r²SCAN": 199.15, "RPBE": 199.16, "PBEsol": 199.17}, "shifts": [{"from": "free Si2Cl6's Cl bonded to Si", "eV": {"r²SCAN": -2.29, "RPBE": -2.39, "PBEsol": -2.15}, "initial-state_part_in_r²SCAN_eV": 0.09, "final-state_part_in_r²SCAN_eV": -2.38}], "in_r²SCAN": {"bader_charge_without_and_with_the_hole_e": [-0.72, -0.07], "species'_gain_of_bader_electrons_with_the_hole": 0.97, "correction_for_the_hole's_images_already_included_eV": -0.05}}, {"line": "Cl 2p3/2", "atom": "Cl6", "which_is": "Cl in Cl2Si, bonded to Si", "atoms_like_it_with_itself": 1, "bond_lengths_ang": {"Si": [2.06]}, "height_over_the_clean_face's_outermost_heavy_atom_ang": 3.7, "binding_energy_eV": {"r²SCAN": 198.93, "RPBE": 198.95, "PBEsol": 198.97}, "shifts": [{"from": "free Si2Cl6's Cl bonded to Si", "eV": {"r²SCAN": -2.52, "RPBE": -2.6, "PBEsol": -2.35}, "initial-state_part_in_r²SCAN_eV": -0.29, "final-state_part_in_r²SCAN_eV": -2.23}], "in_r²SCAN": {"bader_charge_without_and_with_the_hole_e": [-0.73, -0.06], "species'_gain_of_bader_electrons_with_the_hole": 0.89, "correction_for_the_hole's_images_already_included_eV": -0.06}}, {"line": "Co 2p3/2", "atom": "Co7", "which_is": "surface Co bonded to 9 Co, and to Si and Cl of the species", "atoms_like_it_with_itself": 3, "bond_lengths_ang": {"Co": "2.45 to 2.54", "species Si": [2.31], "species Cl": [2.46]}, "height_over_the_clean_face's_outermost_heavy_atom_ang": 0.2, "doubt": "The atom has a moment, so its measured line is split by the hole's spin, and this is only about the mean of those parts.", "binding_energy_eV": {"r²SCAN": 778.25, "RPBE": 778.12, "PBEsol": 778.16}, "shifts": [{"from": "the substrate's own line", "eV": {"r²SCAN": -0.16, "RPBE": -0.17, "PBEsol": -0.19}, "initial-state_part_in_r²SCAN_eV": -0.2, "final-state_part_in_r²SCAN_eV": 0.04}], "in_r²SCAN": {"bader_charge_without_and_with_the_hole_e": [-0.01, -0.09], "moment_without_and_with_the_hole_muB": [1.61, 0.32], "range_of_the_like_atoms'_initial-state_shifts_from_this_one_eV": [0.0, 0.06], "correction_for_the_hole's_images_already_included_eV": 0.0}}, {"line": "Co 2p3/2", "atom": "Co8", "which_is": "surface Co bonded to 9 Co, and to 2 Si of the species", "atoms_like_it_with_itself": 1, "bond_lengths_ang": {"Co": "2.41 to 2.52", "species Si": [2.21, 2.23]}, "height_over_the_clean_face's_outermost_heavy_atom_ang": 0.1, "doubt": "The atom has a moment, so its measured line is split by the hole's spin, and this is only about the mean of those parts.", "binding_energy_eV": {"r²SCAN": 778.38, "RPBE": 778.32, "PBEsol": 778.36}, "shifts": [{"from": "the substrate's own line", "eV": {"r²SCAN": -0.03, "RPBE": 0.03, "PBEsol": 0.01}, "initial-state_part_in_r²SCAN_eV": -0.14, "final-state_part_in_r²SCAN_eV": 0.11}], "in_r²SCAN": {"bader_charge_without_and_with_the_hole_e": [-0.25, -0.24], "moment_without_and_with_the_hole_muB": [1.32, 0.24], "correction_for_the_hole's_images_already_included_eV": 0.0}}, {"line": "Co 2p3/2", "atom": "Co9", "which_is": "surface Co bonded to 9 Co, and to Cl of the species", "atoms_like_it_with_itself": 7, "bond_lengths_ang": {"Co": "2.41 to 2.52", "species Cl": [2.37]}, "height_over_the_clean_face's_outermost_heavy_atom_ang": 0.1, "doubt": "The atom has a moment, so its measured line is split by the hole's spin, and this is only about the mean of those parts.", "binding_energy_eV": {"r²SCAN": 778.21, "RPBE": 778.02, "PBEsol": 778.07}, "shifts": [{"from": "the substrate's own line", "eV": {"r²SCAN": -0.2, "RPBE": -0.28, "PBEsol": -0.28}, "initial-state_part_in_r²SCAN_eV": -0.09, "final-state_part_in_r²SCAN_eV": -0.11}], "in_r²SCAN": {"bader_charge_without_and_with_the_hole_e": [0.2, 0.05], "moment_without_and_with_the_hole_muB": [1.93, 0.53], "range_of_the_like_atoms'_initial-state_shifts_from_this_one_eV": [-0.05, 0.03], "correction_for_the_hole's_images_already_included_eV": 0.0}}, {"line": "Co 2p3/2", "atom": "Co10", "which_is": "surface Co bonded to 9 Co, and to Si of the species", "atoms_like_it_with_itself": 1, "bond_lengths_ang": {"Co": "2.34 to 2.51", "species Si": [2.15]}, "height_over_the_clean_face's_outermost_heavy_atom_ang": -0.1, "doubt": "The atom has a moment, so its measured line is split by the hole's spin, and this is only about the mean of those parts.", "binding_energy_eV": {"r²SCAN": 778.42, "RPBE": 778.25, "PBEsol": 778.27}, "shifts": [{"from": "the substrate's own line", "eV": {"r²SCAN": 0.0, "RPBE": -0.05, "PBEsol": -0.08}, "initial-state_part_in_r²SCAN_eV": -0.11, "final-state_part_in_r²SCAN_eV": 0.11}], "in_r²SCAN": {"bader_charge_without_and_with_the_hole_e": [-0.27, -0.3], "moment_without_and_with_the_hole_muB": [1.47, 0.27], "correction_for_the_hole's_images_already_included_eV": 0.0}}], "agreement_of_the_functionals": {"shifts_whose_sign_they_agree_on": 8, "shifts_whose_sign_they_disagree_on": 0, "other_shifts_within_0.1_eV_of_zero_in_one_or_more": 2, "their_mean_span": "0.20 eV, or 11% of the shifts' mean size"}, "clean_face's_top_atoms'_binding_energies_in_r²SCAN_eV": ["Co bonded to 9 Co, 0.0 Å deep: 778.28", "Co bonded to 12 Co, 1.9 Å deep: 778.47"], "structure": {"about": "In Å, with z along the outward normal. The atoms with lines are numbered, and the rest of the species and the slab's nearest atoms follow.", "cell_ang": [[9.853, 0.0, 0.0], [-4.927, 8.533, 0.0], [0.0, 0.0, 20.0]], "atoms": ["Si1 0.00 0.00 0.00", "Cl2 -3.14 0.20 0.22", "Si3 -0.73 -2.51 0.25", "Cl4 1.04 -3.54 0.91", "Cl5 0.30 0.50 1.95", "Cl6 -1.82 -2.43 1.99", "Co7 -1.69 -3.57 -1.57", "Co8 -0.40 -1.45 -1.66", "Co9 2.02 -1.43 -1.67", "Co10 0.79 0.75 -1.85", "Cl -1.73 -5.35 0.13", "Cl 3.38 -0.77 0.17", "Co -4.11 0.71 -1.76", "Co -2.95 -5.73 -1.75", "Co 4.51 -1.48 -1.71", "Co -0.41 -5.74 -1.75", "Co -0.47 1.42 -3.70", "Co 2.05 1.41 -3.71", "Co 0.79 -0.74 -3.68", "Co -1.64 0.74 -1.54", "Co 3.26 0.70 -1.71", "Co -0.45 -2.86 -3.60", "Co -0.43 2.83 -1.76", "Co 2.01 -2.84 -3.64", "Co 3.25 -0.72 -3.64", "Co -1.67 -0.70 -3.61", "Co -2.90 -1.44 -1.65", "Co -4.13 -3.57 -1.79", "Co 0.85 -3.59 -1.66", "Co -1.67 -4.98 -3.64", "Co -2.88 -2.85 -3.66", "Co 3.29 -3.60 -1.78", "Co 2.04 -5.67 -1.79", "Co -4.13 -4.99 -3.69", "Co -5.36 -2.84 -3.69", "Co 0.78 -4.97 -3.67"]}, "run_times": ["the ground state of a slab in VASP, in PBEsol and then RPBE and then r²SCAN (72 atoms): 5,355 s on 16 vCPUs (AMD EPYC).", "a core hole of a slab in VASP, in PBEsol and then RPBE and then r²SCAN, 10 runs (72 atoms): 3,533 to 10,557 s each on 16 vCPUs (AMD EPYC, Intel Xeon)."]}